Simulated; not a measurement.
{"formula": "Mn5Si2", "space_group": "P4_12_12", "property": "phonon spectrum", "method": {"name": "harmonic phonons by finite displacements in r²SCAN", "program": "The DFT code for the forces and phonopy 4.13 for the interpolation, with our own scripts for the force constants and sums", "known_error": "In our tests on crystals that r²SCAN makes magnetic metals, the highest optical frequency at Γ, without any longitudinal shift, was typically 4% from the measured one and at worst 19% (12 crystals), but it gave a stable ferromagnet (hcp Co) a large imaginary mode in two programs."}, "notes": ["The force constants are from frozen waves at 6 distinct wavevectors, on a superlattice that is at least 17 Å across.", "Its magnetic state has less symmetry than its space group, as has any distortion that comes with it, which can split modes, and where it makes two kinds of one named point, the softer is listed.", "The electrons are smeared by 0.15 eV, which weakens any anomaly that comes from the Fermi surface.", "The sums over the modes are given whether or not the crystal survives to each temperature, and leave out anharmonicity, thermal expansion, the electrons' part and the spins' part.", "The forces are those of its calculated ferrimagnetic order at 0 K.", "The k-points can move a metal's low modes far: in our tests a denser mesh raised one by half in one metal, and made a large imaginary one real in another.", "An instability that the Fermi surface causes between the calculated wavevectors could be missed, as could a weak one to a uniform strain.", "The Debye temperature is that of a Debye spectrum with the same mean frequency, and can lie far from the usual one, which rests on the sound waves.", "The remaining notes are on the crystal's structure and ground state.", "r²SCAN can give a metal moments that are too large, or that the real one lacks, and can choose the wrong order.", "r²SCAN's large moments on Mn made several metals' volumes over 5% too large in our tests."], "caution": "The crystal's structure or ground state is in some doubt; see the notes after the results.", "values": {"has_imaginary_modes": false, "highest_frequency_cm-1": 428, "optical_frequencies_at_gamma_cm-1": [83, 93, 93, 94, 97, 104, 111, 111, 112, 118, 119, 120, 120, 124, 125, 127, 132, 132, 135, 138, 138, 142, 143, 143, 144, 145, 145, 145, 148, 148, 151, 156, 156, 156, 161, 161, 162, 163, 166, 166, 166, 166, 167, 168, 171, 174, 174, 176, 176, 176, 177, 179, 180, 181, 181, 183, 187, 187, 187, 189, 190, 190, 190, 193, 193, 193, 196, 196, 198, 199, 202, 202, 202, 204, 205, 205, 207, 209, 211, 212, 212, 214, 217, 218, 220, 220, 222, 222, 222, 224, 226, 226, 232, 232, 233, 234, 237, 240, 240, 242, 244, 244, 244, 245, 246, 248, 248, 253, 253, 255, 256, 256, 258, 263, 263, 264, 267, 270, 270, 275, 275, 280, 281, 281, 285, 286, 290, 290, 291, 297, 298, 298, 298, 316, 320, 320, 320, 329, 330, 330, 330, 340, 340, 341, 347, 355, 355, 355, 355, 374, 380, 380, 389, 391, 393, 393, 399, 399, 408, 408, 415, 422, 423, 423, 428], "frequencies_at_zone_boundary_cm-1": {"Z": [57, 57, 60, 60, 91, 91, 102, 102, 106, 106, 107, 107, 119, 119, 119, 119, 128, 128, 130, 130, 133, 133, 136, 136, 139, 139, 141, 141, 148, 148, 148, 148, 150, 150, 153, 153, 155, 155, 158, 158, 159, 159, 163, 163, 167, 167, 168, 168, 171, 171, 174, 174, 175, 175, 180, 180, 182, 182, 185, 185, 186, 186, 187, 187, 191, 191, 193, 193, 193, 193, 199, 199, 200, 200, 200, 200, 207, 207, 208, 208, 212, 212, 212, 212, 214, 214, 219, 219, 222, 222, 225, 225, 229, 229, 230, 230, 233, 233, 234, 234, 238, 238, 238, 238, 242, 242, 245, 245, 247, 247, 253, 253, 254, 254, 262, 262, 264, 264, 266, 266, 268, 268, 277, 277, 279, 279, 283, 283, 286, 286, 292, 292, 297, 297, 297, 297, 318, 318, 319, 319, 327, 327, 330, 330, 341, 341, 347, 347, 355, 355, 355, 355, 377, 377, 386, 386, 389, 389, 396, 396, 403, 403, 412, 412, 422, 422, 426, 426], "X": [58, 60, 64, 65, 87, 96, 102, 102, 106, 107, 109, 112, 116, 117, 120, 120, 124, 125, 125, 130, 132, 133, 135, 136, 137, 139, 140, 141, 145, 146, 148, 149, 151, 151, 152, 154, 155, 156, 158, 161, 161, 163, 163, 165, 165, 165, 169, 169, 169, 173, 173, 174, 176, 177, 180, 180, 180, 182, 182, 185, 185, 186, 187, 189, 190, 190, 192, 196, 196, 198, 198, 201, 202, 203, 203, 205, 206, 207, 207, 209, 209, 211, 213, 214, 215, 216, 217, 219, 220, 220, 223, 224, 225, 227, 230, 230, 231, 232, 234, 236, 237, 238, 241, 242, 245, 245, 246, 247, 248, 249, 251, 253, 257, 257, 259, 260, 261, 263, 265, 266, 269, 273, 273, 274, 275, 276, 282, 283, 287, 287, 292, 294, 296, 297, 301, 301, 314, 317, 322, 325, 327, 329, 332, 334, 336, 338, 343, 347, 353, 354, 355, 355, 375, 377, 382, 388, 391, 391, 395, 397, 404, 404, 411, 414, 422, 423, 426, 426], "M": [74, 74, 81, 87, 94, 96, 97, 97, 103, 106, 106, 107, 116, 120, 123, 123, 124, 125, 128, 128, 132, 134, 135, 136, 138, 138, 140, 141, 141, 144, 147, 147, 150, 152, 153, 153, 156, 156, 156, 159, 161, 161, 161, 162, 165, 166, 166, 169, 170, 170, 170, 171, 173, 173, 173, 174, 181, 181, 181, 183, 186, 187, 187, 190, 191, 191, 192, 192, 195, 195, 197, 202, 203, 204, 206, 206, 206, 206, 208, 208, 211, 211, 212, 214, 215, 215, 218, 218, 219, 224, 225, 225, 228, 231, 231, 232, 232, 234, 234, 234, 237, 239, 239, 240, 242, 244, 244, 247, 249, 250, 250, 254, 256, 261, 261, 262, 263, 263, 264, 267, 267, 268, 268, 269, 281, 281, 282, 284, 287, 290, 290, 296, 296, 296, 298, 300, 315, 319, 319, 324, 330, 330, 330, 334, 337, 341, 341, 345, 354, 354, 354, 355, 374, 382, 382, 382, 392, 392, 393, 395, 406, 409, 409, 409, 422, 424, 426, 426], "R": [78, 78, 83, 83, 86, 86, 94, 94, 105, 105, 110, 110, 116, 116, 121, 121, 124, 124, 128, 128, 133, 133, 135, 135, 142, 142, 143, 143, 147, 147, 148, 148, 149, 149, 152, 152, 155, 155, 156, 156, 158, 158, 163, 163, 164, 164, 168, 168, 169, 169, 172, 172, 175, 175, 179, 179, 180, 180, 183, 183, 184, 184, 189, 189, 190, 190, 194, 194, 196, 196, 198, 198, 200, 200, 204, 204, 206, 206, 209, 209, 210, 210, 213, 213, 215, 215, 218, 218, 220, 220, 224, 224, 226, 226, 230, 230, 233, 233, 236, 236, 238, 238, 239, 239, 243, 243, 246, 246, 249, 249, 252, 252, 256, 256, 262, 262, 264, 264, 267, 267, 271, 271, 274, 274, 277, 277, 284, 284, 286, 286, 293, 293, 296, 296, 299, 299, 317, 317, 321, 321, 325, 325, 331, 331, 338, 338, 347, 347, 354, 354, 356, 356, 377, 377, 385, 385, 391, 391, 394, 394, 404, 404, 411, 411, 422, 422, 425, 425], "A": [90, 90, 95, 95, 98, 98, 98, 98, 106, 106, 107, 107, 111, 111, 112, 112, 122, 122, 125, 125, 132, 132, 133, 133, 142, 142, 144, 144, 145, 145, 147, 147, 152, 152, 154, 154, 155, 155, 156, 156, 161, 161, 161, 161, 165, 165, 166, 166, 170, 170, 173, 173, 174, 174, 176, 176, 180, 180, 182, 182, 187, 187, 190, 190, 192, 192, 192, 192, 197, 197, 197, 197, 200, 200, 201, 201, 203, 203, 208, 208, 210, 210, 210, 210, 215, 215, 215, 215, 219, 219, 224, 224, 226, 226, 227, 227, 229, 229, 233, 233, 238, 238, 241, 241, 246, 246, 247, 247, 250, 250, 251, 251, 259, 259, 261, 261, 267, 267, 269, 269, 270, 270, 273, 273, 282, 282, 285, 285, 289, 289, 291, 291, 297, 297, 298, 298, 316, 316, 320, 320, 326, 326, 330, 330, 337, 337, 347, 347, 355, 355, 355, 355, 378, 378, 383, 383, 391, 391, 393, 393, 407, 407, 410, 410, 424, 424, 425, 425]}, "dispersion_cm-1": {"(ζ, 0, 0)": {"ζ = 0": [0, 0, 0, 83, 93, 93, 94, 97, 104, 111, 111, 112, 118, 119, 120, 120, 124, 125, 127, 132, 132, "…", 408, 408, 415, 422, 423, 423, 428], "ζ = 1/4*": [31, 33, 54, 81, 86, 87, 99, 100, 100, 107, 112, 115, 117, 117, 121, "…", 415, 422, 423, 424, 428], "ζ = 1/2": [58, 59, 64, 65, 87, 96, 102, 102, 106, 107, 109, 112, 116, 117, 120, "…", 414, 422, 423, 426, 426]}, "(ζ, ζ, 0)": {"ζ = 0": [0, 0, 0, 83, 93, 93, 94, 97, 104, 111, 111, 112, 118, 119, 120, 120, 124, 125, 127, 132, 132, "…", 408, 408, 415, 422, 423, 423, 428], "ζ = 1/4*": [43, 51, 72, 82, 85, 91, 97, 98, 104, 105, 107, 114, 115, 118, 119, "…", 414, 422, 423, 425, 427], "ζ = 1/2": [74, 74, 81, 87, 94, 96, 97, 97, 103, 106, 106, 107, 116, 120, 123, 123, 124, 125, 128, 128, "…", 409, 409, 409, 422, 424, 426, 426]}, "(0, 0, ζ)": {"ζ = 0": [0, 0, 0, 83, 93, 93, 94, 97, 104, 111, 111, 112, 118, 119, 120, 120, 124, 125, 127, 132, 132, "…", 408, 408, 415, 422, 423, 423, 428], "ζ = 1/4*": [30, 31, 51, 76, 86, 94, 94, 98, 106, 110, 111, 111, 114, 117, 122, "…", 414, 422, 422, 424, 427], "ζ = 1/2": [57, 57, 60, 60, 91, 91, 102, 102, 106, 106, 107, 107, 119, 119, 119, 119, 128, 128, 130, 130, 133, 133, 136, 136, 139, 139, 141, 141, 148, 148, "…", 396, 396, 403, 403, 412, 412, 422, 422, 426, 426]}}, "density_of_states": {"bin_width_cm-1": 25, "percent_of_modes": [0, 0, 1, 3, 6, 9, 12, 12, 12, 11, 8, 7, 3, 5, 3, 5, 4, 1]}, "mean_frequency_cm-1": 227, "mean_frequency_by_element_cm-1": {"Mn": 204, "Si": 287}, "debye_temperature_of_the_mean_frequency_K": 436, "widest_gap_cm-1": 18, "branch_groups": [{"branches": 136, "range_cm-1": [0, 301], "kinetic_energy_percent": {"Mn": 81, "Si": 19}}, {"branches": 16, "range_cm-1": [314, 356], "kinetic_energy_percent": {"Si": 66, "Mn": 34}}, {"branches": 12, "range_cm-1": [374, 415], "kinetic_energy_percent": {"Si": 75, "Mn": 25}}, {"branches": 4, "range_cm-1": [422, 428], "kinetic_energy_percent": {"Si": 75, "Mn": 25}}], "zero_point_energy_meV_per_atom": 42.3, "vibrational_free_energy_meV_per_atom": {"50 K": 42, "100 K": 40, "200 K": 28, "298 K": 5, "600 K": -104, "1000 K": -308}, "vibrational_entropy_J_per_K_mol_atoms": {"50 K": 1.2, "100 K": 6.3, "200 K": 17.5, "298 K": 26.0, "600 K": 42.4, "1000 K": 54.9}, "isochoric_heat_capacity_J_per_K_mol_atoms": {"50 K": 3.6, "100 K": 11.8, "200 K": 19.8, "298 K": 22.3, "600 K": 24.3, "1000 K": 24.7}, "isochoric_specific_heat_at_298_K_J_per_g_K": 0.473, "mean_on_site_force_constant_N_per_m": {"Mn": 151, "Si": 151}, "rms_displacement_along_one_axis_at_298_K_Å": {"Mn": 0.073, "Si": 0.079}, "rms_displacement_along_one_axis_at_0_K_Å": {"Mn": 0.042, "Si": 0.05}, "rms_displacement_by_axis_at_298_K_Å": {"Mn": {"c": 0.077, "perpendicular to c": 0.071}, "Si": {"c": 0.074, "perpendicular to c": 0.081}}}, "structure": {"cell": {"a": 8.961, "c": 8.917}, "sites": [["Mn", "4a", 0.05, 0.05, 0], ["Mn", "4a", 0.3569, 0.3569, 0], ["Mn", "8b", 0.0112, 0.6008, 0.829], ["Mn", "8b", 0.0468, 0.1256, 0.2873], ["Mn", "8b", 0.0783, 0.315, 0.8334], ["Mn", "8b", 0.1766, 0.7752, 0.601], ["Si", "8b", 0.029, 0.2306, 0.542], ["Si", "8b", 0.1069, 0.3076, 0.1066]], "relaxed_in": "r²SCAN", "starting_structure": "a measured one from the Crystallography Open Database"}, "ground_state": {"method": "r²SCAN", "program": "dft", "energy_above_hull_meV_per_atom": 74, "magnetic_order": "ferrimagnetic", "kind_of_order_is_decided_in_this_method": false}, "notes_on_the_results": {"notes": ["The zone's boundary is listed only where a wave doubles the cell. The softest mode there has 82% of its kinetic energy on Mn and 18% on Si, and moves the atoms mostly perpendicular to c.", "The dispersion's lines are in the reciprocal axes of the conventional cell, and run from Γ up to the wave that doubles the primitive cell. A point with * is interpolated, which is least sure for the lowest branches, and can make a real mode imaginary. The moments make some equivalent directions unlike. Each line is only one of those, and its indices don't say which. Only the lowest and the highest modes are listed, and … stands for the rest.", "The remaining notes are on the crystal's structure and ground state.", "The magnetic order is undecided, since the lowest states are too close to rank with confidence.", "A non-collinear magnetic order, of which none was calculated, is likely to be lower.", "In its magnetic order, a distortion shifts atoms by up to 0.06 Å, which is averaged out in the structure that is given."]}, "run_times": {"this_property": ["r²SCAN single point, 85 runs (56 atoms, 128 k-points, spin-polarised): 3.6 to 11 min each on 16 vCPUs (AMD EPYC), summing to 12 h.", "r²SCAN single point, 295 runs (112 atoms, spin-polarised): from 7.1 min (64 k-points) to 34 min (4×4×4 k-mesh) on 32 vCPUs, summing to 62 h.", "phonopy, phonon spectrum and thermal properties from given force constants (56 atoms): 3 s on 4 vCPUs (AMD EPYC).", "phonopy, phonon density of states from given force constants (56 atoms): 2 s on 4 vCPUs (AMD EPYC).", "phonopy, phonon dispersion from given force constants (56 atoms): 2 s on 4 vCPUs (AMD EPYC).", "Together these used 2154 vCPU-hours."]}}